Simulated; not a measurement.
{"formula": "YbBO2(OH)", "space_group": "P2_1/c", "property": "optical response and colour of a metal", "method": {"name": "r²SCAN", "program": "dft", "known_error": "In our tests on 21 metals, its reflectance near 633 nm missed the measured one by 4 percentage points in the median, but by 19 to 28 in copper, TiN and AuAl₂, and in an earlier test by 38 in VN."}, "notes": ["The spectrum is that of independent particles, without local fields or spin–orbit coupling. The free electrons' damping isn't calculated, but taken as 0.1 eV. The transitions between bands are smeared by 0.1 eV, and their lifetimes, which would smooth peaks and dips, are left out.", "A reflectance is a flat surface's at normal incidence, and the colour is that of its mirror reflection in daylight. They and ε are means over polarisations. The film is free-standing and has that mean ε, and the sunlight is AM1.5G. The sphere is far smaller than the wavelength, and a value for a range is a mean over photon energy.", "Correlation, which makes the electrons of a narrow f band heavier, is left out, so the real plasma energies are probably lower. r²SCAN misplaces the f levels of Yb, so the transitions from or to them are unreliable.", "The remaining notes are on the crystal's structure and ground state.", "r²SCAN binds trivalent Yb too weakly, by about 0.6 eV for each Yb atom beyond its usual error, and divalent YbCl₂ by 0.4, in our tests against measurement."], "caution": "Some of these results are doubtful; see the notes after them.", "values": {"unscreened_plasma_energy_of_free_electrons_eV": null, "polarisation_of_plasmon_and_onset": "none, as they are those of the mean ε", "lowest_plasmon_eV": null, "interband_onset_eV": null, "reflectance_percent": {"450 nm": 9, "550 nm": 12, "633 nm": 13, "650 nm": 16}, "permittivity_at_633_nm": {"ε1": 2.4, "ε2": 2.3}, "interband_ε2": {"0.5 eV": 2.1, "0.75 eV": 0.98, "1 eV": 0.57, "1.25 eV": 0.48, "1.5 eV": 1.6, "2 eV": 2.0, "3 eV": 1.1, "5 eV": 0.28}, "colour_CIELAB": {"L*": 39, "a*": -2, "b*": 8, "C*": 8}, "sunlight_absorbed_by_an_opaque_piece_percent": 87, "daylight_through_a_10_nm_film_percent": 82, "width_of_hyperbolic_range_eV": 0.0, "absorption_of_a_small_sphere_in_water_um2_per_um3": {"400 to 700 nm": 10, "700 to 1350 nm": 2.7}, "mean_interband_ε2_from_800_to_2500_nm": 0.95}, "structure": {"cell": {"a": 3.614, "b": 9.614, "c": 7.916, "beta": 110.78}, "sites": [["Yb", "4e", 0.0738, 0.0095, 0.2813], ["H", "4e", 0.2002, 0.7362, 0.6384], ["B", "4e", 0.2939, 0.2398, 0.082], ["O", "4e", -0.0045, 0.1678, 0.9433], ["O", "4e", 0.3136, 0.1188, 0.5764], ["O", "4e", 0.4682, 0.6586, 0.2818]], "relaxed_in": "r²SCAN", "starting_structure": "a guess, made by putting other elements into another crystal's structure, and relaxing or resizing it with learned potentials"}, "ground_state": {"method": "r²SCAN", "program": "dft", "energy_above_hull_meV_per_atom": 134, "magnetic_order": "none"}, "notes_on_the_results": {"notes": ["In this method it is a semimetal, whose few free carriers depend on how the Fermi level is smeared. Their plasma energy comes out about 0.4 eV, which is too rough to count as a value, and the plasmon gets none either.", "Up to 8 eV, the mean ε₂ of the transitions between bands has local peaks of 2.3 at 0.4 eV and 3.5 at 1.8 eV. It is already over 1 at 0.3 eV, the lowest energy that is looked at, so no onset is given. But it falls under 1 higher up. Counting only energies below 5 eV, it stays there longest from 3.37 eV, and that stretch ends at 7.33 eV.", "At 633 nm, depending on the polarisation, the reflectance runs from 12 to 15%, a contrast of 3 points.", "Between 0.5 and 5 eV, a small sphere of it in water absorbs with its most prominent peak at 1.92 eV, where its cross-section for each volume is 14 μm² per μm³ and ε is 1.7 + 3.3i for the polarisation that absorbs most. The sphere's plasmon needs ε₁ near −3.5 and a small ε₂.", "The remaining notes are on the crystal's structure and ground state.", "r²SCAN puts ytterbium's filled 4f states too high, which often closes a gap. In that functional the crystal's electrons nearly fill whole bands, so the real one may well be a semiconductor.", "Spin–orbit coupling takes the ground state's density of states at the Fermi level from 0.10 to 0.68 per eV per atom. So large a change may come from a sharp peak, and is then unreliable."]}, "run_times": {"this_property": ["r²SCAN single point with independent-particle optics (24 atoms, 240 k-points, 120-point k-mesh for the optics, 198 bands, k·p interpolation between the k-points): 39 s on 16 vCPUs (AMD EPYC)."]}}